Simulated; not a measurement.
{"formula": "TiFeRhGa", "space_group": "F-43m", "property": "surface energy and work function", "of": {"face": "(1 0 0)", "terminations": ["TiGa, with FeRh at 1.49 Å beneath it as cut", "FeRh, with TiGa at 1.49 Å beneath it as cut"]}, "method": {"name": "r²SCAN on a slab", "program": "dft", "known_error": "In our r²SCAN tests on four faces of Fe and Ni, work functions were 0.25 to 1.0 eV too low, and Fe's mean surface energy matched measurement; other magnets' are untested."}, "notes": ["The slab was started in the crystal's magnetic order, and no other was tried at the face.", "The surface stress is rough: in our test on one face of a metal, it went from 0.8 to 1.9 N/m with the mesh and the thickness.", "The moments are sizes, for each element's outermost atoms, however deep those lie. Each is within a sphere whose radius is about 0.4 of its atom's shortest bond, so a change in that bond at the face changes the value by that alone.", "The cut breaks 11.3 Fe–Ga (2.57 Å), 11.3 Fe–Rh (2.97 Å), 11.3 Rh–Ga (2.57 Å), 11.3 Ti–Fe (2.57 Å), 11.3 Ti–Ga (2.97 Å) and 11.3 Ti–Rh (2.57 Å) bonds per nm², for the two new faces together.", "The slab's two sides differ, so its energy and stress are their means, and any pair of numbers is in the order of the terminations.", "The slab is bare and stoichiometric. A learned potential (PET-OMat) chose its cut and starting positions, from which r²SCAN relaxed it, with its middle held. A reconstruction may have been missed, and no other thickness was tried.", "The remaining notes are on the crystal's structure and ground state.", "r²SCAN puts the magnetic metals Cr, Fe and Co too low in energy beside many of their compounds, so one that has been made can seem unstable, most of all where that element is among its competing phases.", "r²SCAN can give a metal moments that are too large, or that the real one lacks, and can choose the wrong order."], "caution": "Some of these results are doubtful; see the notes after them.", "structure": {"cell": {"a": 5.943}, "sites": [["Ti", "4a", 0, 0, 0], ["Fe", "4c", 0.25, 0.25, 0.25], ["Rh", "4d", 0.75, 0.75, 0.75], ["Ga", "4b", 0.5, 0.5, 0.5]], "relaxed_in": "r²SCAN", "starting_structure": "a calculated one from the Open Quantum Materials Database", "slab": {"atoms": 32, "thickness_A": 11.9, "surface_cell": {"a": 4.2, "b": 8.4, "gamma": 90.0}}}, "values": {"mean_surface_energy_J_per_m2": 2.38, "work_function_eV": [3.93, 4.32], "mean_tensile_surface_stress_averaged_over_directions_N_per_m": 3.3, "outer_atoms_move_out_from_slab_middle_A": [{"Ti": 0.03, "Ga": 0.07}, {"Fe": 0.16, "Rh": -0.03}], "moment_within_spheres_of_topmost_atoms_μB": [{"Fe": 1.77}, {"Fe": 3.09}], "their_moment_within_spheres_in_the_crystal_μB": [{"Fe": 0.93}, {"Fe": 0.93}]}, "ground_state": {"method": "r²SCAN", "program": "dft", "energy_above_hull_meV_per_atom": 26, "magnetic_order": "antiferromagnetic"}, "notes_on_the_results": {"notes": ["Those differ slightly, which adds to the error of any difference between the runs, and can by itself fail a check."]}, "run_times": {"this_property": ["The learned potential PET-OMat, first guess at the structure, which DFT may not use (8 atoms): 7 s on 4 vCPUs (AMD EPYC).", "The learned potential PET-OMat, screening and relaxations of candidate slabs, 3 runs (at most 96 atoms): from 22 s (1 face) to 46 s (7 faces) on 16 vCPUs, summing to 95 s.", "r²SCAN relaxation in a fixed cell, 2 runs (spin-polarised, cell with vacuum): 2.8 min (32 atoms, 45 k-points, 8 steps) and 3.1 min (40 atoms, 25 k-points, 7 steps) on 16 vCPUs (Intel Xeon).", "r²SCAN single point, 6 runs (spin-polarised): from 90 s (16 atoms, 169 k-points, cell with vacuum) to 3.9 min (8 atoms, 2,002 k-points) on 16 vCPUs (Intel Xeon), summing to 17 min.", "r²SCAN relaxation in a fixed cell, with its SCF unconverged (16 atoms, 81 k-points, spin-polarised, cell with vacuum): 4.0 min on 16 vCPUs (Intel Xeon).", "r²SCAN relaxation in a fixed cell (16 atoms, 81 k-points, spin-polarised, cell with vacuum, 4 steps): 13 min on 16 vCPUs (Intel Xeon).", "Together these used 11 vCPU-hours.", "These runs were for 3 cuts of its faces together."]}}